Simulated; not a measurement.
{"property": "XPS core-level shifts at a defect", "host": "silicon", "formula": "Si", "space_group": "Fd-3m", "defect": "Re on a site of Si", "symbol": "Re_Si(-1)", "charge": -1, "series": ["Core-level shifts of the host's atoms around a guest on a site of Si in silicon"], "method": "Every value is calculated by DFT, and not measured, in the plane-wave PAW program VASP 6.6.1. The cell has 216 sites, on a lattice from r²SCAN in our DFT code, with one mean-value k-point, a cutoff of 320 eV and the PAW files Re_pv and Si_GW. The start is the lowest state of this charge in an earlier search of many sites, shapes and spins, in r²SCAN and HSE06. Its relaxation is in the meta-GGA r²SCAN, as a closed shell. That state's bonds, charges and core levels are used to choose at most three atoms, within 5.5 Å of the defect. On that structure, r²SCAN, the screened hybrid HSE06 and the GGA PBEsol give each one's binding energy as the difference of two total energies (ΔSCF), without and with a whole core hole. Its electron leaves the cell, the valence electrons relax, and the atoms and the other core electrons are held. The hole has no spin, and there is no spin–orbit coupling. Such an energy holds a constant of the PAW file, so only its shift is given, from a reference in the same supercell. Our own code aligns each cell with the perfect one by its far atoms' core levels, and takes out the potential of a charged defect's images, as Kumagai and Oba's point charges (Phys. Rev. B 89, 195205) in the crystal's calculated static permittivity. The warm-ups start from neutral atoms' density, which in a charged cell draws a harmless warning from VASP's mixer (BRMIX).", "definitions": "A positive shift is to a higher binding energy. It's that between two peaks of one sample, with one Fermi level, in the limit of few defects. A defect that moves the Fermi level also moves all the peaks together, which isn't counted. A charged defect's own potential is counted, with no screening by free carriers or by a nearby defect of the other sign. The initial-state part is from the Kohn–Sham core level in the ground state, and the screening part is the rest, which is negative where the electrons screen the hole better than at the reference. The final state is the one that an SCF with a closed shell reached, and there are no satellites, widths or intensities. Few atoms lie beside a dilute defect, so a shift doesn't show that its peak could be seen. A small v is a vacancy.", "lab_check": "This method missed its lab check, whose mark was a mean miss of 25%. On 36 shifts of a host's atom with one or two known bonds changed, r²SCAN's mean miss was 0.63 eV, or 56% of the measured shifts' mean size (59% in HSE06 and 52% in PBEsol). Of the 34 that were measured at 0.3 eV or more, it gave 33 the right sign and 1 almost no shift, but it gave the smaller shift of Si–H in silicon the wrong sign. All are lines of O, C, Si, Ge or As, so no metal's line was checked, and none was measured at a lone defect in a bulk crystal. They are of the same bond at a surface, at an interface or in a film, where its strain, screening and charge differ. Our shift was too large in 13 of the 14 where our defect was charged (mostly O–H), and too small in 15 of the 22 where it was neutral. On 6 shifts between two forms of a guest, mostly in heavily doped or implanted samples, r²SCAN's mean miss was 2.55 eV (89%), with every sign right. Most of that miss is from two shifts in SiO₂ between forms of opposite charge, which it made about 2.5 times too large.", "known_error": "In our tests in r²SCAN, a cell about twice as large moved 35 shifts at 16 charged defects by a mean 0.02 eV (1.5% of their mean size) and at most 0.08, and 12 shifts at 6 neutral ones by a mean 0.04 eV (6%) and at most 0.15, at a deep defect in silicon. A cutoff of 600 eV with harder PAW files for the light elements moved 20 shifts by a mean 0.01 eV (0.7%). Like atoms' core levels in the perfect cells differ by up to 0.04 eV, and mostly by under 0.01, so a shift of under 0.1 eV means little. Searching 47 defects again, with three times the random moves, found a state that was over 0.1 eV lower at 5 of their 154 stable charges (3%), all in oxides.", "notes": ["Re's own line isn't given, as this defect is the reference for Re's other forms in this crystal.", "With one k-point, atoms that should be alike beside a deep defect in silicon can differ in their places and shifts, and the most shifted of them is the one given. ", "In our tests on a few gas molecules, the frozen core of this PAW file for Si made Si 2p shifts about 10% larger than all-electron ΔSCF's in PySCF with bonds to F or Cl, and about 20% with bonds to O."], "lines": [{"line": "Si 2p", "atom": "Si5", "which": "the Si whose bonds the defect changes most, or one of several such, which is on or near a site of its own, 2.3 Å from the nearest part of the defect", "neighbours_in_r²SCAN": "1 Re at 2.34 Å and 3 Si at 2.36 Å", "against": "the line of Si in the perfect crystal", "shift_eV": {"r²SCAN": -0.83, "HSE06": -0.85, "PBEsol": -0.76}, "agreement_between_methods": "The three methods agree on the sign. They span 0.09 eV, or 11% of their mean size.", "parts_in_r²SCAN_eV": {"initial_state": -0.83, "screening": 0.0}, "alignment_and_images_included_in_r²SCAN_eV": -0.22, "reference_sites_in_r²SCAN": [{"neighbours": "4 Si at 2.36 Å"}]}], "structure_in_r²SCAN": {"shape": "One Re lies on a 4-fold site of Si, with 4 Si at 2.34 Å.", "largest_force_eV_per_Å": 0.01, "triplet_above_the_closed_shell_at_this_structure_and_k_point_eV": 0.87, "nearest_and_most_shifted_atoms": {"columns": "atom, x, y and z (Å from the defect's middle), and initial-state shift (eV; Si 2p) from its own site in the perfect crystal, or for one of the defect's own atoms from its reference", "rows": ["Re1 0.000 0.000 0.000 –", "Si2 1.353 -1.345 -1.353 -0.81", "Si3 1.354 1.353 1.345 -0.81", "Si4 -1.345 1.353 -1.353 -0.81", "Si5 -1.352 -1.352 1.352 -0.83", "Si6 -0.001 -2.722 2.722 -0.34", "Si7 -2.720 2.726 -0.004 -0.33", "Si8 0.004 2.726 2.720 -0.33", "Si9 -2.723 -2.723 0.001 -0.34", "Si10 0.004 -2.720 -2.726 -0.33", "Si11 2.726 -2.720 -0.004 -0.33", "Si12 -2.723 -0.001 2.723 -0.34", "Si13 2.726 0.004 2.720 -0.33", "Si14 -2.720 0.004 -2.726 -0.33", "Si15 -0.001 2.727 -2.728 -0.34", "Si16 2.728 0.000 -2.728 -0.34", "Si17 2.728 2.728 0.001 -0.34"]}, "primitive_cell_Å": ["0.0000 2.7221 -2.7221", "-2.7221 -2.7221 0.0000", "0.0000 2.7221 2.7221"], "supercell_matrix": [[-3, -6, -3], [-3, 0, 3], [-3, 0, -3]], "nearest_image_Å": 16.3}, "run_times": ["r²SCAN relaxation in VASP, with core levels and a triplet's single point (216 atoms): 716 s on 16 vCPUs (AMD EPYC).", "r²SCAN relaxation of the perfect cell in VASP, with core levels and Bader charges (216 atoms): 466 s on 16 vCPUs (AMD EPYC).", "r²SCAN single point in VASP, and its Bader charges in critic2 (216 atoms): 447 s on 16 vCPUs (Intel Xeon).", "r²SCAN single points without a core hole and with each, in VASP, from a semilocal warm-up, 2 runs (216 atoms): 488 to 697 s each on 16 vCPUs (AMD EPYC, Intel Xeon).", "HSE06 single point without a core hole, in VASP, from a semilocal warm-up, 2 runs (216 atoms): 946 to 1,251 s each on 16 vCPUs (AMD EPYC, Intel Xeon).", "HSE06 single point with a core hole, in VASP, from a semilocal warm-up, 2 runs (216 atoms): 870 to 1,172 s each on 16 vCPUs (AMD EPYC).", "PBEsol single points without a core hole and with each, in VASP, from a semilocal warm-up, 2 runs (216 atoms): 297 to 543 s each on 16 vCPUs (AMD EPYC).", "PBEsol single point without a core hole, in VASP, from a semilocal warm-up (216 atoms): 156 s on 16 vCPUs (AMD EPYC)."]}